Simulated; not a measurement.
{"formula": "SrTiO3", "space_group": "Imma", "property": "point defect", "of": {"defect": "Nb on Ti's site"}, "method": {"name": "r²SCAN supercell at one k-point, searched from several starting structures in PBEsol, relaxed in VASP, given its energies by single points in our DFT code, corrected for its size, and set against HSE06's band edges", "program": "VASP 6.6.1 for the supercells' structures, with our DFT code for their energies, our DFT code for the band edges and the permittivity, and pydefect 0.10.1 for the correction", "known_error": "Twenty donors' levels were 0.15 eV from measured ones on average, but the seven deeper than 0.1 eV were 0.4 off and the worst 1.4; formation energies were 0.5 eV off for Schottky and Frenkel pairs, nearly all in halides, and a like calculation of neutral oxygen vacancies was 0.8 eV off. All those tests but the oxygen vacancies' had VASP's energies for the supercells, and not our DFT code's. The cells weren't relaxed again in our DFT code, which would usually change the energies only slightly."}, "notes": ["Charges from +1 to −1 were calculated, in a supercell of 60 atoms whose images lie 9.6 Å apart. There, at one mean-value k-point, away from Γ, VASP relaxed nine defect structures with PBEsol, and then, with r²SCAN, the best at each charge that the defect held. A relaxation stops, often at its first step in the second functional, once it is predicted to gain under 4 meV more in the first or 8 meV in the second, and that gain is counted. One that runs out of steps may have up to 50 meV left. The size correction (after Kumagai and Oba) uses a static permittivity taken as over 200. In our DFT code's perturbation theory with r²SCAN a polar vibration is imaginary, at 91i cm⁻¹, so the crystal has no static permittivity of its own, and that vibration is taken as real and very soft.", "Only the nearest neighbours are listed, so longer bonds may be left out. In such a compound of Ti, HSE06's gap may be too wide as well as too narrow, and the levels' depths err with it. The edges' error also passes into the formation energies of charged states, and of those with a shallow or localised carrier.", "The remaining notes are on the crystal's structure and ground state.", "The gap in r²SCAN is typically 20 to 30% too narrow, by our tests."], "caution": "Some of these results are doubtful; see the notes after them.", "structure": {"cell": {"a": 5.522, "b": 7.805, "c": 5.53}, "sites": [["Sr", "4e", 0, 0.25, 0.5003], ["Ti", "4a", 0, 0, 0], ["O", "4e", 0, 0.25, 0.0228], ["O", "8g", 0.25, 0.5115, 0.25]], "relaxed_in": "r²SCAN", "starting_structure": "a calculated one from the Open Quantum Materials Database"}, "values": {"host_band_gap_eV": 3.38, "stable_charges": [1, 0], "further_charges_may_be_stable": true, "transition_levels": [{"charges": "+1/0", "above_valence_band_eV": 3.38, "below_conduction_band_eV": 0.0, "kind": "shallow donor"}], "formation_energy_with_fermi_level_at_valence_band_top_eV": {"+1": -3.25, "0": 0.13}, "formation_energy_with_fermi_level_in_mid_gap_eV": -1.56, "growth_for_these_energies": {"favours_the_defect": "most", "chemical_potentials_from_elements_at_0_K_eV": {"Nb": -1.6, "Ti": -3.12}, "in_equilibrium_with": ["solid Sr₃Ti₂NbO₉ from Alexandria"]}}, "ground_state": {"method": "r²SCAN", "program": "our DFT code", "energy_above_hull_meV_per_atom": 0, "magnetic_order": "none"}, "notes_on_the_results": {"notes": ["By its imaginary polar vibration the perfect crystal would distort at 0 K, and these numbers are for the undistorted form.", "Aligned by the mean electrostatic potential, HSE06's valence-band top lies 0.70 eV below r²SCAN's, and its conduction-band bottom 0.40 eV above r²SCAN's, whose gap is 2.28 eV with the supercell's settings. Unless it is said below, a deep level stays put while those edges move, so its depth changes by that edge's shift.", "The formation energies and levels are from single points in our DFT code with r²SCAN, at the same k-point, on the structures that VASP relaxed: the perfect cell's and the defect's at a charge of +1. The elements' energies are our DFT code's too, as the chemical potentials are. The structures, the spins, the orbitals that decide which states count and the band masses are VASP's. So are r²SCAN's own gap and band edges above.", "The level (+1/0) is shallow: no deeper state of its electron was found by a search that began in PBEsol, and a hydrogen-like model with a calculated band mass of 0.85 free-electron masses binds it by under 0.01 eV.", "At a charge of +1, it has 6 O at 1.98 Å, where Ti had 6 O at 1.96 Å.", "Where Nb has a partly filled d or f shell, its levels are less sure, since r²SCAN misplaces such a shell. At a charge of −1 the extra electrons spread widely from each of the search's usual starting structures that settled in PBEsol, whose conduction band lies too low. So three distorted starting structures were relaxed again at a k-point where that band lies 0.10 eV higher. None gave a settled structure with those electrons localised in the gap. A DX centre isn't ruled out.", "O₂ is taken as no richer than at 1000 K and 1 bar, and all else is at 0 K. With the Fermi level less than 3.25 eV above the valence-band top its energy is below zero, so it would form until it had pushed the Fermi level back.", "The remaining notes are on the crystal's structure and ground state.", "The crystal's relaxation began in space group Pnma with 20 atoms in the primitive cell, and ended within 0.03 Å of the higher symmetry of space group Imma."]}, "run_times": {"this_property": ["Our DFT code, r²SCAN single point, 2 runs (10 atoms): 5 s (4×4×4 k-mesh) and 11 s (300 k-points) on 4 vCPUs (Intel Xeon).", "Our DFT code, HSE06 single point with band energies (10 atoms, 4×4×4 k-mesh, bands at 4 k-points): 26 s on 16 vCPUs (Intel Xeon).", "Our DFT code, r²SCAN single point with band energies (10 atoms, 6×6×6 k-mesh, bands at 4 k-points): 8 s on 4 vCPUs (Intel Xeon).", "Our DFT code, r²SCAN DFPT Γ-point phonons, permittivity and Born charges with their ground state (10 atoms, 5×5×5 k-mesh, further k-points of its own for the field's response): 18 s on 16 vCPUs (AMD EPYC).", "pydefect, finite-size charge corrections, 10 runs: 2 to 3 s each on 4 vCPUs (AMD EPYC), summing to 22 s.", "Our DFT code, r²SCAN single point, 2 runs (60 atoms, 1 k-point): 27 s and 56 s (charged cell) on 4 vCPUs (Intel Xeon).", "Its runs, timed or not, include those on the perfect crystal, and any on an element, but not those behind its hull of competing phases."]}}